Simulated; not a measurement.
{"formula": "Sr5Sn2Bi2", "space_group": "Cmce", "property": "electric field gradients and quadrupole couplings", "method": {"name": "r²SCAN+rVV10", "program": "dft", "known_error": "In our tests on 74 crystals, none a known magnet or with a U, 83 quadrupole couplings lay typically 10% from the measured ones, but small ones can be far off, and in four salts with nearly degenerate d orbitals Fe's Mössbauer splittings were mostly 1.6 to 3 times too large."}, "notes": ["The gradients are for atoms at rest. Vzz is the tensor's principal value of largest size. A coupling is the size of eQVzz/h, for the isotope's tabulated quadrupole moment Q (Stone, IAEA, INDC(NDS)-0833, 2021, and for Bi arXiv:2503.19488). A site's number counts its element's sites in the structure's order. The gradients are calculated with harder PAW data than usual, which can change the gradients at elements other than Bi by about a tenth.", "Spin–orbit coupling is left out, which can move the gradients at and beside Sn and Bi. In our tests it moved some heavy elements' by next to nothing, and Bi's in Bi₂Se₃ by over half.", "The gradients are those of the magnetic state, whose order, uneven filling of the orbitals or slight distortion can give a site a gradient or an asymmetry that the structure's symmetry forbids. Where it makes a site's atoms differ, the largest is given. An NQR line leaves out the hyperfine field of that order, which would split it."], "caution": "Some of these results are doubtful; see the notes after them.", "structure": {"cell": {"a": 17.223, "b": 8.798, "c": 8.769}, "sites": [["Sr", "4a", 0, 0, 0], ["Sr", "16g", 0.1437, 0.1731, 0.3299], ["Sn", "8f", 0, 0.1133, 0.6141], ["Bi", "8d", 0.1991, 0, 0]], "relaxed_in": "r²SCAN+rVV10", "starting_structure": "a calculated one from the Alexandria database"}, "values": {"sites": {"Sr1": {"Vzz_1e21_V_per_m2": -4.08, "asymmetry": 0.12, "isotope": "87Sr", "quadrupole_coupling_size_MHz": 30.1, "highest_NQR_line_MHz": 5.01}, "Sr2": {"Vzz_1e21_V_per_m2": -3.89, "asymmetry": 0.32, "isotope": "87Sr", "quadrupole_coupling_size_MHz": 28.7, "highest_NQR_line_MHz": 4.74}, "Sn": {"Vzz_1e21_V_per_m2": 3.97, "asymmetry": 0.4}, "Bi": {"Vzz_1e21_V_per_m2": -8.7, "asymmetry": 0.52, "Vzz_axis": "at 72° to its shortest bond (to Sr)", "isotope": "209Bi", "quadrupole_coupling_size_MHz": 88.7, "highest_NQR_line_MHz": 14.5}}}, "ground_state": {"method": "r²SCAN+rVV10", "program": "dft", "energy_above_hull_meV_per_atom": 48, "magnetic_order": "antiferromagnetic"}, "notes_on_the_results": {"notes": ["By Löwdin's projections, Bi's p orbital along the axis of Vzz holds 1.34 electrons, and the two across it 1.31 each on average. These counts move charge from anions to cations, so they compare only between sites with like neighbours, and to about 0.03 electron. In our tests an imbalance of under 0.2 electron followed the gradient poorly.", "At Sr1, Sr2 and Sn, a coarser mesh of k-points may change the gradient by up to a quarter, or by 0.04 × 10²¹ V/m² where it is small.", "The remaining notes are on the crystal's structure and ground state.", "DFT often gives a metal weak moments that the real one lacks, so this one's may not be real.", "The ground state's bands, in r²SCAN+rVV10, touch or overlap only slightly, and that functional can close a real gap.", "Spin–orbit coupling takes the ground state's density of states at the Fermi level from 0.18 to 0.36 per eV per atom."]}, "run_times": {"this_property": ["r²SCAN+rVV10 single point with electric field gradients (36 atoms, 72 k-points, spin-polarised, 800 eV cutoff): 5.2 min on 32 vCPUs (Intel Xeon).", "r²SCAN+rVV10 single point with electric field gradients (36 atoms, 48 k-points, spin-polarised, 800 eV cutoff): 15 min on 16 vCPUs (Intel Xeon).", "r²SCAN+rVV10 single point (36 atoms, 64 k-points, spin-polarised): 2.0 min on 16 vCPUs (AMD EPYC).", "Together these used 7.2 vCPU-hours."]}}